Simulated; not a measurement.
{"material": "amorphous Si₃₇Ge₂₇Te₃₆", "nominal_atomic_percent": {"Ge": 27.0, "Si": 37.0, "Te": 36.0}, "how_its_cells_were_made": "A learned potential (a NEP) cooled 6 melts of about 100 atoms (starting temperature 1200 K) at 0.7 K/ps, under 0.3 GPa, and another, PET-MAD, annealed them. VASP, in r²SCAN+rVV10 without spin, then relaxed each glass's atoms and volume at 0 K. The melts were cooled under a load, which was chosen to bring six trial glasses near their measured densities. So fast a quench leaves more disorder than a real glass has, and the composition may really crystallise or unmix.", "cells": 6, "density": {"method": "The volume that VASP's r²SCAN+rVV10 gave after the learned potential's quench.", "known_error": "It was about 4% under the measured density in 32 chalcogenide glasses and films.", "g_per_cm3": 4.49}, "thermal_conductivity": {"method": "Calculated by the harmonic theory of Allen and Feldman, in r²SCAN+rVV10 without spin, by our plane-wave PAW DFT code. That relaxed each cell's atoms again at its volume, to 0.003 eV/Å, and found its force constants by perturbation theory, at 300 eV and Γ. They were interpolated to 4×4×4 wavevectors, with the long-ranged forces of the Born charges. Those forces are left out in cells 2, 3, 4 and 6, where the filled and empty levels at that k-point, which may be a defect's, lie within 0.5 eV, and the levels there are smeared by 0.05 eV. A mode's diffusivity sums its couplings to the others by the heat flux, and we gave that sum's delta function a Gaussian's standard deviation of 0.5 to 0.51 meV, which is four spacings of the lower half of the modes. The modes have Bose–Einstein statistics, and the structure is frozen at every temperature. Anharmonicity, the long free paths of sound waves, any electrons' heat and a film's interfaces are left out.", "known_error": "It usually reads low, and it failed its check on changes. For about 35 chalcogenide glasses and films at room temperature, it gave a median of about 0.75 of the measured value, and 0.6 to 1.15 for eight in ten. Most bulk selenides read about 0.7, as did Ge₂Sb₂Te₅, the best-measured film, while one laboratory's films and two Te-rich glasses mostly read high. It followed the changes among bulk Ge–Ga–Se glasses, but among like tellurides it did worse than assuming none. Other temperatures are unchecked, and many such glasses soften or crystallise below 600 K.", "numerical_tests": "In tests on about ten chalcogenide cells, another k-point moved the value at 300 K by up to 4%, and the recommended 500 eV by about 1% at most. Leaving out the Born charges' forces lowered it by 2 to 6%. VASP's force constants, with our own sum, gave 7% more in one cell. Twice the atoms moved GeSe₂'s by −1 ± 3%.", "at_300_k_w_per_m_k": 0.172, "its_standard_error_over_the_cells": 0.002, "by_cell_at_300_k_w_per_m_k": {"1": 0.167, "2": 0.175, "3": 0.168, "4": 0.171, "5": 0.182, "6": 0.17}, "thermal_diffusivity_at_300_k_mm2_per_s": 0.128, "by_temperature_w_per_m_k": {"100 K": 0.149, "150 K": 0.161, "200 K": 0.167, "250 K": 0.17, "300 K": 0.172, "400 K": 0.174, "500 K": 0.175, "600 K": 0.175}}, "minimum_thermal_conductivity": {"method": "Cahill and Pohl's formula, for comparison, with the speeds of sound from Voigt's averages of VASP's r²SCAN+rVV10 elastic constants. For those a learned potential proposed how the ions follow a strain.", "known_error": "It reads high. For about 35 chalcogenides, the value at 300 K was a median 1.3 times the measured one, and 1.1 to 2.1 for eight in ten. Such cells' Young's moduli average about 14% under the measured ones, so the speeds are probably a little low.", "longitudinal_and_transverse_speeds_km_per_s": [3.42, 1.94], "at_300_k_w_per_m_k": 0.43, "at_high_temperature_w_per_m_k": 0.44}, "thermodynamics": {"method": "Our harmonic sums over the same r²SCAN+rVV10 modes of our DFT code, at constant volume.", "known_error": "They weren't checked against measurements. They leave out anharmonicity, expansion, the glass transition and the configurational entropy.", "heat_capacity_j_per_g_k": {"100 K": 0.194, "150 K": 0.241, "200 K": 0.27, "250 K": 0.287, "300 K": 0.298, "400 K": 0.31, "500 K": 0.316, "600 K": 0.32}, "vibrational_entropy_at_300_k_j_per_k_and_mole_of_atoms": 35.4, "zero_point_energy_mev_per_atom": 36.0}, "vibrations": {"method": "Our sums over the same harmonic r²SCAN+rVV10 modes and Allen–Feldman diffusivities of our DFT code, with the cells pooled. A participation ratio is 1 where all atoms share a mode's energy equally.", "known_error": "They weren't checked against measurements. In four cells of various glasses, VASP's wavenumbers agreed within about 5 cm⁻¹ (root mean square). So small a cell describes the lowest band poorly, and overstates a localised mode's participation ratio.", "columns": ["per cent of the modes", "their mean diffusivity in mm²/s", "per cent of the conductivity at 300 K", "their mean participation ratio at Γ", "per cent of the infrared intensity at Γ, by the Born charges of cells 1 and 5"], "by_wavenumber_per_cm": {"0 to 50": [10.8, 0.341, 31.6, 0.22, 4.0], "50 to 100": [25.0, 0.199, 42.2, 0.33, 9.7], "100 to 150": [13.8, 0.108, 12.4, 0.28, 9.9], "150 to 200": [10.8, 0.068, 6.0, 0.18, 13.7], "200 to 250": [7.8, 0.048, 3.0, 0.17, 8.3], "250 to 300": [5.6, 0.028, 1.2, 0.13, 12.1], "300 to 350": [7.4, 0.025, 1.3, 0.09, 18.4], "350 to 400": [8.7, 0.026, 1.5, 0.09, 12.9], "400 to 450": [5.1, 0.015, 0.5, 0.08, 5.2], "450 to 500": [4.2, 0.012, 0.3, 0.07, 5.5], "500 to 550": [0.7, 0.002, 0.0, 0.04, 0.3]}}, "run_times": ["r²SCAN+rVV10 relaxation, perturbation theory with a field and Allen–Feldman sums in our DFT code, 2 runs (100 atoms): 705 to 832 s each on 16 vCPUs (AMD EPYC).", "r²SCAN+rVV10 relaxation, perturbation theory and Allen–Feldman sums in our DFT code, 4 runs (100 atoms): 616 to 697 s each on 16 vCPUs (AMD EPYC)."]}